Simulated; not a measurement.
{"formula": "MgNiF5", "space_group": "P2_1/c", "property": "electric field gradients and quadrupole couplings", "method": {"name": "r²SCAN+U (U = 2.4 eV on Ni)", "program": "our DFT code", "known_error": "In our tests on 74 crystals, none a known magnet or with a U, 83 quadrupole couplings lay typically 10% from the measured ones, but small ones can be far off, and in four salts with nearly degenerate d orbitals Fe's Mössbauer splittings were mostly 1.6 to 3 times too large."}, "notes": ["The gradients are for atoms at rest. Vzz is the tensor's principal value of largest size. A coupling is the size of eQVzz/h, for the isotope's tabulated quadrupole moment Q (Stone, IAEA, INDC(NDS)-0833, 2021). A site's number counts its element's sites in the structure's order.", "The gradient at Ni is less sure than the known error says. In our repeats of gradients over 0.3 × 10²¹ V/m² that passed our other checks, our DFT code's and VASP's sizes differed by over a quarter at 17 of 48 sites of Ni and 12 of 44 of Ir, against 4% of all others.", "The gradients are those of the magnetic state, whose order, uneven filling of the orbitals or slight distortion can give a site a gradient or an asymmetry that the structure's symmetry forbids. Where it makes a site's atoms differ, the largest is given. An NQR line leaves out the hyperfine field of that order, which would split it.", "The remaining notes are on the crystal's structure and ground state.", "In our tests on five chlorides and bromides, the gap in r²SCAN with a U was up to 1.5 eV too narrow. We have tested no fluoride, whose gap may be several eV too narrow.", "r²SCAN+U can choose the wrong magnetic order, or give one to a crystal that really has none."], "caution": "Some of these results are doubtful; see the notes after them.", "structure": {"cell": {"a": 4.872, "b": 9.286, "c": 7.429, "beta": 110.76}, "sites": [["Mg", "4e", 0.0326, 0.0141, 0.2338], ["Ni", "4e", 0.383, 0.2427, 0.625], ["F", "4e", 0.0711, 0.1243, 0.599], ["F", "4e", 0.1407, 0.1093, 1.0094], ["F", "4e", 0.3034, 0.6436, 0.3444], ["F", "4e", 0.3353, 0.1686, 0.3623], ["F", "4e", 0.3855, 0.5997, 0.7556]], "relaxed_in": "r²SCAN+U (U = 2.4 eV on Ni)", "starting_structure": "a calculated one from the Materials Project"}, "values": {"sites": {"Mg": {"Vzz_1e21_V_per_m2": 1.18, "asymmetry": 0.41, "Vzz_axis": "at 87° to its shortest bond (to F)", "isotope": "25Mg", "quadrupole_coupling_size_MHz": 5.7, "highest_NQR_line_MHz": 1.66}, "Ni": {"Vzz_1e21_V_per_m2": -10.6, "asymmetry": 0.14, "isotope": "61Ni", "quadrupole_coupling_size_MHz": 41.6, "highest_NQR_line_MHz": 20.8}, "F1": {"Vzz_1e21_V_per_m2": 16.2, "asymmetry": 0.23}, "F2": {"Vzz_1e21_V_per_m2": 14.5, "asymmetry": 0.52}, "F3": {"Vzz_1e21_V_per_m2": 19.1, "asymmetry": 0.04}, "F4": {"Vzz_1e21_V_per_m2": -8.85, "asymmetry": 0.92}, "F5": {"Vzz_1e21_V_per_m2": 19.6, "asymmetry": 0.17}}}, "ground_state": {"method": "r²SCAN+U", "program": "our DFT code", "energy_above_hull_meV_per_atom": 44, "magnetic_order": "antiferromagnetic"}, "notes_on_the_results": {"notes": ["Where the asymmetry is near 1, Vzz's sign and axis say little.", "The remaining notes are on the crystal's structure and ground state.", "The electrons with a U may settle in several states, and this is the lowest that a search found in this cell."]}, "run_times": {"this_property": ["Our DFT code, r²SCAN+U single point with electric field gradients (28 atoms, 120 k-points, spin-polarised): 61 s on 16 vCPUs (AMD EPYC)."]}}